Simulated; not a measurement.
{"formula": "Li4Np3VSe8", "space_group": "R-3m", "property": "relaxed structure and formation energy", "method": {"name": "r²SCAN", "program": "dft", "known_error": "On compounds of Pa to Cm in our tests, with or without rVV10, it missed over 50 measured formation enthalpies by 0.07 to 0.08 eV per atom and 147 volumes by 2.2% on average."}, "notes": ["A learned potential took the relaxation's first steps, and DFT finished it. No distortion of lower symmetry was looked for, except any that an order of spins or orbitals brings, so the crystal may be unstable against one.", "The values with spin–orbit coupling rest on a further run, with no atom moved and the spins started along c. All the others leave it out. With Pa to Cm we haven't tested the coupling's effect on the formation energy against measurement, and it can differ much between functionals and between programs.", "The hull is built from a list of measured and predicted phases of these elements, in the same method. Most of those were relaxed by a learned potential and then loosely by DFT, which in a few left the potential's cell as it was.", "In our tests the cohesive energies of 22 transition metals missed by 0.4 eV per atom on average, and a compound carries its elements' errors in proportion.", "In our tests the cohesive energies of Th to Cm missed by up to 1 eV per atom.", "The states at the Fermi level are averaged over about 0.1 eV.", "A label such as Li1 counts that element's sites, in the structure's order.", "The formation energy is relative to bcc Li, α-Np, bcc V and trigonal Se.", "Our list of phases has no other structure of this formula, so none was compared.", "A partly filled 5f shell has several states in r²SCAN, and a calculation can end in one that is up to 0.1 eV per atom above the lowest, with another gap and another ranking of the magnetic orders.", "The moments on neptunium are the spins alone, without the orbital moment, which opposes the spin and is usually as large or larger. The real moments on neptunium, and their order, may be quite different, or they may vanish.", "Neptunium has no stable isotope, so this crystal is radioactive.", "Without a U, r²SCAN can turn an insulating sulfide or selenide with moments into a metal, as r²SCAN did GaV₄S₈ in our tests, though most such metals had no gap in HSE06 either.", "r²SCAN can give a metal moments that are too large, or that the real one lacks, and can choose the wrong order."], "caution": "Some of these results are doubtful; see the notes after them.", "structure": {"cell": {"a": 8.072, "c": 19.574}, "sites": [["Li", "3a", 0, 0, 0], ["Li", "9e", 0.5, 0, 0], ["Np", "9d", 0.5, 0, 0.5], ["V", "3b", 0, 0, 0.5], ["Se", "6c", 0, 0, 0.2538], ["Se", "18h", 0.1589, 0.8411, 0.5828]], "relaxed_in": "r²SCAN", "before_relaxation": {"source": "a calculated one from the Alexandria database", "left_out_as_compressed": true, "compared_with": "the relaxed cell, which is over 3% larger"}}, "values": {"formation_energy_eV_per_atom": -1.592, "energy_above_hull_meV_per_atom": 22, "cohesive_energy_eV_per_atom": 4.36, "band_gap_eV": 0.0, "states_at_fermi_level_per_eV_per_atom": 0.2, "unenhanced_sommerfeld_coefficient_mJ_per_K2_per_mol_of_atoms": 0.48, "density_g_per_cm3": 6.41, "volume_Å3_per_atom": 23.01, "magnetic_order": "ferromagnetic", "kind_of_order_is_decided_in_this_method": false, "net_moment_μB_per_formula_unit": 14.0, "formation_energy_with_spin_orbit_eV_per_atom": -1.567, "band_gap_with_spin_orbit_eV": 0.0, "states_at_fermi_level_with_spin_orbit_per_eV_per_atom": 0.2, "dimensions_of_bonding": 3, "is_polar": false, "nearest_neighbours_Å": {"V–Se": 2.75, "Li–Se": 2.8, "Np–Se": 2.88}, "neighbours": {"Li1": "6 Se at 2.94 Å [LiSe₆ octahedron]", "Li2": "6 Se (2 at 2.80 and 4 at 2.81 Å) [LiSe₆ octahedron, angles 86 to 94°]", "Np": "6 Se (4 at 2.88 and 2 at 2.89 Å) [NpSe₆ octahedron, angles 86 to 94°]", "V": "6 Se at 2.75 Å [VSe₆ octahedron]", "Se1": "3 Li at 2.80 Å and 3 Np at 2.89 Å", "Se2": "1 V at 2.75 Å, 3 Li (2 at 2.81 and 1 at 2.94 Å) and 2 Np at 2.88 Å"}, "lowest_mixture_of_other_formulas": [{"formula": "Np2Se3", "space_group": "Pnma", "share_of_atoms": 0.469, "formation_energy_eV_per_atom": -1.964, "structure_is_by_analogy": true}, {"formula": "Li2Se", "space_group": "Fm-3m", "share_of_atoms": 0.375, "formation_energy_eV_per_atom": -1.429, "structure_is_from": "the Materials Project"}, {"formula": "V5Se8", "space_group": "C2/m", "share_of_atoms": 0.102, "formation_energy_eV_per_atom": -0.98, "structure_is_from": "the Materials Project"}, {"formula": "V3Se4", "space_group": "C2/m", "share_of_atoms": 0.055, "formation_energy_eV_per_atom": -1.047, "structure_is_from": "the Materials Project"}], "energy_above_that_mixture_meV_per_atom": 22}, "notes_on_the_results": {"notes": ["Through its 6 Se, Li1 shares edges with 6 Li and 6 Np, and corners with 6 V. Through its 6 Se, Li2 shares edges with 6 Li, 4 Np and 2 V, and corners with 6 Np. Through its 6 Se, Np shares edges with 6 Li, 4 Np and 2 V, and corners with 6 Li. Through its 6 Se, V shares edges with 6 Li and 6 Np, and corners with 6 Li.", "The magnetic order is undecided, since the lowest states are too close to rank with confidence.", "Its Fermi level lies about 0.3 eV below a gap of about 0.8 eV, with 1 hole between them for every 16 atoms. r²SCAN puts the filled 5f levels of neptunium too high and the empty ones too low, which can close a gap, and then makes its magnetic order unreliable."]}, "run_times": {"relaxation_and_ground_state": ["The learned potential PET-OMat, first guess at the structure, which DFT may not use (16 atoms): 7 s on 4 vCPUs (AMD EPYC).", "r²SCAN single point (16 atoms, 3×3×3 k-mesh, spin-polarised): 89 s on 4 vCPUs (Intel Xeon).", "r²SCAN single point, 12 runs (spin-polarised): from 16 s (16 atoms, 5×5×5 k-mesh, light settings) to 25 min (32 atoms, 64 k-points, light settings) on 16 vCPUs, summing to 47 min.", "r²SCAN relaxation, 5 runs (spin-polarised): from 3.8 min (16 atoms, 5×5×5 k-mesh, 6 steps) to 45 min (64 atoms, 169 k-points, 2 steps) on 16 vCPUs (Intel Xeon), summing to 65 min.", "r²SCAN single point with band energies, 2 runs (16 atoms, 676 k-points, spin-polarised): 2.6 min (bands at 65 k-points) and 4.2 min (bands at 11 k-points) on 16 vCPUs (Intel Xeon).", "r²SCAN single point with density of states (16 atoms, 4×4×4 k-mesh, 8×8×8 k-mesh for the density of states, spin-polarised): 2.0 min on 16 vCPUs (Intel Xeon).", "r²SCAN+SOC single point with density of states (16 atoms, 4×4×4 k-mesh, 8×8×8 k-mesh for the density of states): 6.7 min on 16 vCPUs (Intel Xeon).", "Together these used 34 vCPU-hours."]}}